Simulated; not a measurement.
{"formula": "RbNa2InF6", "space_group": "R3", "property": "spin–orbit splittings at the band edges", "method": {"name": "r²SCAN with spin–orbit coupling", "program": "dft", "known_error": "In our tests on 11 semiconductors with no atom heavier than tellurium, r²SCAN's split-off energies were typically 5% under the measured ones (in Carrier and Wei, arXiv:cond-mat/0403409), while its gaps are usually too narrow, and its spin splittings have had only one test against measurement (Sakano et al., arXiv:1205.3005)."}, "notes": ["The bands, and so the gap, were made self-consistent with spin–orbit coupling, with no atom moved.", "Coordinates of k are in the reciprocal axes of the conventional cell.", "The remaining notes are on the crystal's structure and ground state.", "The gap of a halide in r²SCAN is typically 25 to 35% too narrow, by our tests."], "structure": {"cell": {"a": 5.887, "c": 15.908}, "sites": [["Rb", "3a", 0, 0, 0], ["Na", "3a", 0, 0, 0.2138], ["Na", "3a", 0, 0, 0.7293], ["In", "3a", 0, 0, 0.5285], ["F", "9b", 0.0033, 0.3115, 0.4649], ["F", "9b", 0.1151, 0.747, 0.2822]], "relaxed_in": "r²SCAN", "starting_structure": "a calculated one from the Alexandria database"}, "values": {"r²SCAN_gap_without_the_coupling_eV": 5.93, "r²SCAN_gap_with_the_coupling_eV": 5.92, "valence_top_at": "near k = (0.46, 0, 0.58)", "conduction_bottom_at": "Γ", "valence_spin_splitting_meV": 2, "valence_spin_splitting_coefficient_α_eV_Å": "under 0.05", "conduction_spin_splitting_meV": 0, "conduction_spin_splitting_coefficient_α_eV_Å": "under 0.05"}, "ground_state": {"method": "r²SCAN", "program": "dft", "energy_above_hull_meV_per_atom": 51, "magnetic_order": "none"}, "notes_on_the_results": {"notes": ["Without the coupling, neither edge is a threefold level that lies clear of the other bands, so no split-off energy is given.", "Spins at the valence edge: the band's two branches lie 1.8 meV apart. The edge lies 0.061 Å⁻¹ from the zone-boundary point k = (0.5, 0, 0.5), where time reversal makes them meet, and under 1 meV higher than the band there. Near that point they have no splitting that is linear in k, or one with a coefficient under 0.05 eV Å. The fit gives about 0.017, which is too small to be resolved here.", "Spins at the conduction edge: the band's two branches lie within 1 meV of each other. Near Γ they have no splitting that is linear in k, or one with a coefficient under 0.05 eV Å. The fit gives about 0.007, which is too small to be resolved here."]}, "run_times": {"this_property": ["r²SCAN+SOC single point with band energies (10 atoms, 4×4×4 k-mesh, with a search for the band edges over many further k-points): 34 s on 16 vCPUs (Intel Xeon)."]}}